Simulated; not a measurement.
{"formula": "Rb2BaCdSb2", "space_group": "Pmc2_1", "property": "orbital make-up of the electronic states", "method": {"name": "r²SCAN+rVV10, with Löwdin's projections of the states", "program": "our DFT code", "known_error": "In our tests on 61 crystals, our DFT code and VASP agreed within 0.05 eV on a centre and 1 point on a share nine times in ten, but another choice of orbitals often changes a share by 10 to 60% of itself, and typically moves a centre by 0.1 eV, or by 0.3 for an early metal's d and 0.7 for a metal's p."}, "notes": ["Our DFT code projects the states on free atoms' orbitals, made orthogonal by Löwdin's method, and our own script averages over energy, so counts and shares are approximate.", "A shell's centre is the mean energy of the middle 80% of its filled states, over all its element's atoms, and its marks are the means around their 10% and 90% points. Its count includes its share of the bonds, so a formally empty shell has one too.", "In our tests against measurement (in arXiv:1505.05245 and arXiv:2007.11150), r²SCAN put the d states of Zn and Cd 1.6 to 3.2 eV too high.", "Energies are from the valence-band top, and states are counted down to −17 eV. A shell may have gaps between its marks, so its centre is a mean and needn't be a level. Weight in a distant band can pull a mark far out, and the centre too.", "The shares of the highest filled and the lowest empty state are means over any states that are degenerate with them. Those within 0.3 eV can differ, since a flatter band nearby can outweigh that state.", "The empty d shell of Ba is projected on for the shares, and not for the counts.", "The d shell of Ba is wide enough to take in part of the neighbours' states, so its weight in the filled states can be too high.", "These states are calculated without spin–orbit coupling, which would split Ba 5p, Rb 4p and Sb 5p.", "The remaining notes are on the crystal's structure and ground state.", "Without spin–orbit coupling, a narrow gap in r²SCAN+rVV10 of a compound of Sb, Te, Hg or Tl can be too wide as well as too narrow.", "With spin–orbit coupling a gap in r²SCAN+rVV10 is usually too narrow, so it needn't be nearer the real one than the gap without."], "caution": "Some of these results are doubtful; see the notes after them.", "structure": {"cell": {"a": 5.118, "b": 10.149, "c": 8.528}, "sites": [["Rb", "2a", 0, 0.1588, 0], ["Rb", "2b", 0.5, 0.0755, 0.316], ["Ba", "2a", 0, 0.4544, 0.333], ["Cd", "2b", 0.5, 0.3279, 0.6801], ["Sb", "2a", 0, 0.1917, 0.5943], ["Sb", "2b", 0.5, 0.3926, 0.0448]], "relaxed_in": "r²SCAN+rVV10", "starting_structure": "a calculated one, made by putting other elements into a structure from the Materials Project or the Crystallography Open Database and relaxing it with the learned potential PET-OMat"}, "values": {"filled_shells": {"Rb 4p": {"electrons_per_atom": 6.0, "centre_eV": -12.36, "lower_mark_eV": -12.8, "upper_mark_eV": -12.0}, "Ba 5p": {"electrons_per_atom": 6.0, "centre_eV": -13.34, "lower_mark_eV": -13.5, "upper_mark_eV": -13.0}, "Cd 4d": {"electrons_per_atom": 10.0, "centre_eV": -8.66, "lower_mark_eV": -9.0, "upper_mark_eV": -8.1}, "Sb 5s": {"electrons_per_atom": 1.8, "centre_eV": -8.13, "lower_mark_eV": -9.1, "upper_mark_eV": -6.8}, "Sb 5p": {"electrons_per_atom": 4.7, "centre_eV": -1.17, "lower_mark_eV": -2.9, "upper_mark_eV": -0.5}}, "shares_within_0.3_eV_of_the_valence_band_top_percent": {"Sb 5p": 86, "Ba 5d": 7, "Cd 4d": 1, "the rest": 6}, "shares_within_0.3_eV_of_the_conduction_band_bottom_percent": {"Sb 5p": 23, "Ba 5d": 15, "Sb 5s": 13, "the rest": 48}, "shares_of_the_highest_filled_state_percent": {"Sb 5p": 91, "Ba 5d": 4, "Cd 4d": 1, "the rest": 4}, "shares_of_the_lowest_empty_state_percent": {"Sb 5s": 18, "Sb 5p": 16, "Ba 5d": 11, "the rest": 55}}, "ground_state": {"method": "r²SCAN+rVV10", "program": "our DFT code", "energy_above_hull_meV_per_atom": 0, "magnetic_order": "none"}, "notes_on_the_results": {"notes": ["The highest energy at which Rb 4p holds most of the states is −11.97 eV, and the next band begins 2.85 eV above that. The highest energy at which Ba 5p holds most of the states is −13.12 eV, and the next band begins 0.20 eV above that.", "The rest of the states lies in shells that aren't named, such as most elements' outer s, or in no orbital, as between the atoms. At the conduction-band bottom it is so large that the named shells are a poor description. Most metals' empty p shells aren't projected on, so their neighbours' counts and shares take in part of that weight."]}, "run_times": {"this_property": ["Our DFT code, r²SCAN+rVV10 single point with density of states, 2 runs (12 atoms, 72 k-points, 462-point k-mesh for the density of states): 71 to 83 s each on 16 vCPUs.", "Of these, the runs added for the analysis of the shells (methods run: r²SCAN+rVV10) used 19 vCPU-minutes.", "Of these, the runs added for the analysis of the band edges (methods run: r²SCAN+rVV10) used 22 vCPU-minutes.", "A calculation may also rest on runs that weren't added for it."]}}